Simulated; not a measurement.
{"formula": "YAg(CO3)2", "space_group": "C2/c", "property": "dielectric response", "method": {"name": "r²SCAN perturbation theory, at 0 K", "program": "dft", "known_error": "In our tests against measurements, in r²SCAN, electronic permittivities under 5, in transition metals' compounds, were typically 10% off (4 crystals), and static ones under 20 were 4% off (85, mostly measured at room temperature)."}, "notes": ["The indices and the reflectance, at normal incidence, hold well below the gap and above the vibrations, and the polarisability is by Clausius and Mossotti's relation. A single permittivity is a mean over directions, and the single index and the reflectance follow from the mean electronic permittivity. The principal indices are listed lowest first, and the birefringence is their spread.", "Tensors have x along a and y in the plane of a and b, and a Born tensor is that of the atom at its site's listed position, with a row for each direction of the field. An element's sites are numbered in the structure's order.", "The listed frequencies are harmonic, at Γ and transverse, with each degenerate set given once. Stability away from Γ wasn't calculated.", "The remaining notes are on the crystal's structure and ground state.", "r²SCAN puts Cu's and Ag's filled d levels too high, so such a compound's gap is typically 0.8 to 1.5 eV too narrow, and can close."], "structure": {"cell": {"a": 9.583, "b": 8.234, "c": 7.195, "beta": 119.97}, "sites": [["Ag", "4e", 0, 0.0704, 0.25], ["Y", "4e", 0, 0.5873, 0.25], ["C", "8f", 0.239, 0.3642, 0.2792], ["O", "8f", 0.0932, 0.3753, 0.1169], ["O", "8f", 0.1537, 0.2151, 0.7327], ["O", "8f", 0.2364, 0.0565, 0.5526]], "relaxed_in": "r²SCAN", "starting_structure": "a calculated one from the Alexandria database"}, "values": {"static_permittivity": 8.4, "electronic_permittivity": 3.12, "ionic_permittivity": 5.28, "refractive_index": 1.77, "principal_refractive_indices": [1.699, 1.754, 1.843], "birefringence": 0.145, "reflectance_below_the_gap": 0.077, "electronic_polarisability_Å3_per_formula_unit": 12.2, "static_permittivity_tensor": [[8.96, 0, -0.23], [0, 8.66, 0], [-0.23, 0, 7.58]], "electronic_permittivity_tensor": [[3.26, 0, 0.16], [0, 2.89, 0], [0.16, 0, 3.21]], "born_charges_e": [{"site": "Ag", "mean": 1.24, "tensor": [[1.07, 0, 0.17], [0, 1.17, 0], [0.31, 0, 1.47]]}, {"site": "Y", "mean": 4.14, "tensor": [[4.4, 0, 0.11], [0, 4.23, 0], [-0.23, 0, 3.79]]}, {"site": "C", "mean": 2.36, "tensor": [[2.9, -1.15, 0.57], [-1.23, 1.41, 0.58], [0.33, 0.73, 2.77]]}, {"site": "O1", "mean": -1.78, "tensor": [[-1.75, 0.34, -0.71], [0.33, -1.15, 0.02], [-0.51, 0.05, -2.43]]}, {"site": "O2", "mean": -1.77, "tensor": [[-2.57, 1.19, 0.08], [1.17, -1.8, -0.15], [0.07, -0.1, -0.95]]}, {"site": "O3", "mean": -1.49, "tensor": [[-1.31, 0.46, -0.08], [0.52, -1.15, -0.41], [0.06, -0.52, -2.02]]}], "infrared_active_frequencies_cm-1": [50, 62, 105, 131, 135, 154, 156, 162, 202, 204, 242, 279, 286, 294, 321, 665, 670, 770, 784, 813, 816, 1113, 1114, 1360, 1398, 1526, 1560], "permittivity_that_each_adds": [0.08, 0.17, 0.78, 0.34, 0.41, 0.03, 0.08, 0.49, 0.05, 0.34, 0.5, 0.87, 0.0, 0.35, 0.33, 0.0, 0.0, 0.0, 0.0, 0.02, 0.02, 0.0, 0.0, 0.21, 0.0, 0.14, 0.06], "other_optical_frequencies_cm-1": [49, 54, 82, 99, 104, 128, 142, 156, 161, 177, 180, 199, 200, 233, 279, 299, 319, 326, 674, 681, 771, 772, 817, 819, 1116, 1121, 1389, 1420, 1519, 1547], "highest_polar_longitudinal_frequency_cm-1": 1631}, "ground_state": {"method": "r²SCAN", "program": "dft", "energy_above_hull_meV_per_atom": 9, "magnetic_order": "none"}, "notes_on_the_results": {"notes": ["Of the 5.28 that the ions add to the mean permittivity, 0.87 comes from the vibration at 279 cm⁻¹ (kinetic energy 59% O, 28% Y and 10% C), 0.78 from that at 105 cm⁻¹ (72% O, 15% Ag and 11% C) and 0.50 from that at 242 cm⁻¹ (67% O and 28% Y). The lowest vibration that adds 0.1 or more is at 62 cm⁻¹ (63% Ag, 20% Y and 14% O), and adds 0.17. The polar vibrations' mean frequency, weighted by what each adds and taken over inverse squares, is 155 cm⁻¹. That leaves out those under 62 cm⁻¹, which together add only 0.08.", "The lowest optical vibration's kinetic energy is 88% Ag, and the highest one's 71% C and 28% O.", "The structure's symmetry forbids piezoelectricity."]}, "run_times": {"this_property": ["r²SCAN DFPT Γ-point phonons, permittivity and Born charges with their ground state (20 atoms, 36 k-points, further k-points of its own for the field's response): 64 s on 16 vCPUs (Intel Xeon)."]}}